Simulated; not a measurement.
{"formula": "Pt6Cu5", "space_group": "P-1", "property": "relaxed structure and formation energy", "method": {"name": "r²SCAN", "program": "dft", "known_error": "On alloys and other crystals with few anions or none in our tests, it missed measured formation enthalpies by 0.05 eV per atom and volumes by 1.5% on average. Its competing phases and elements may have used any of our builds. Put on one zero, their energies agreed within 0.13 meV per atom in nine of ten, but about one magnetic run in fifty ended in another state."}, "notes": ["A learned potential took the relaxation's first steps, and DFT finished it. No distortion of lower symmetry was looked for, except any that an order of spins or orbitals brings, so the crystal may be unstable against one.", "The values with spin–orbit coupling rest on a further run, with no atom moved. All the others leave it out.", "The hull is built from a list of measured and predicted phases of these elements, in the same method. Most of those were relaxed by a learned potential and then loosely by DFT, which in a few left the potential's cell as it was.", "In our tests the cohesive energies of 22 transition metals missed by 0.4 eV per atom on average, and a compound carries its elements' errors in proportion.", "The states at the Fermi level are averaged over about 0.1 eV.", "A label such as Pt1 counts that element's sites, in the structure's order.", "The formation energy is relative to fcc Pt and fcc Cu."], "values": {"formation_energy_eV_per_atom": -0.123, "energy_above_hull_meV_per_atom": 53, "cohesive_energy_eV_per_atom": 4.99, "band_gap_eV": 0.0, "states_at_fermi_level_per_eV_per_atom": 0.73, "unenhanced_sommerfeld_coefficient_mJ_per_K2_per_mol_of_atoms": 1.72, "density_g_per_cm3": 16.35, "volume_Å3_per_atom": 13.74, "magnetic_order": "none", "formation_energy_with_spin_orbit_eV_per_atom": -0.115, "band_gap_with_spin_orbit_eV": 0.0, "states_at_fermi_level_with_spin_orbit_per_eV_per_atom": 0.73, "dimensions_of_bonding": 3, "is_polar": false, "nearest_neighbours_Å": {"Pt–Cu": 2.61}, "neighbours": {"Pt1": "6 Cu at 2.61 to 2.80 Å and 6 Pt at 2.67 to 2.77 Å [cuboctahedron]", "Pt2": "6 Cu at 2.64 to 2.73 Å and 6 Pt at 2.69 to 2.78 Å [cuboctahedron]", "Pt3": "7 Cu at 2.64 to 2.72 Å and 5 Pt at 2.67 to 2.77 Å [cuboctahedron]", "Cu1": "8 Pt at 2.64 to 2.72 Å and 4 Cu (2 at 2.68 and 2 at 2.70 Å) [cuboctahedron]", "Cu2": "8 Pt at 2.62 to 2.80 Å and 4 Cu (2 at 2.66, 1 at 2.68 and 1 at 2.72 Å) [cuboctahedron]", "Cu3": "7 Pt at 2.61 to 2.73 Å and 5 Cu at 2.66 to 2.70 Å [cuboctahedron]"}, "lowest_mixture_of_other_formulas": [{"formula": "PtCu", "space_group": "R-3m", "share_of_atoms": 0.818, "formation_energy_eV_per_atom": -0.184, "structure_is_from": "the Materials Project"}, {"formula": "Pt3Cu", "space_group": "Cmmm", "share_of_atoms": 0.182, "formation_energy_eV_per_atom": -0.141, "structure_is_from": "Alexandria"}], "energy_above_that_mixture_meV_per_atom": 53}, "structure": {"cell": {"a": 4.63, "b": 6.024, "c": 6.044, "alpha": 107.81, "beta": 97.68, "gamma": 104.64}, "sites": [["Pt", "2i", 0.176, 0.7334, 0.6266], ["Pt", "2i", 0.3598, 0.4524, 0.2646], ["Pt", "2i", 0.4487, 0.8213, 0.0943], ["Cu", "1a", 0, 0, 0], ["Cu", "2i", 0.0904, 0.3584, 0.8171], ["Cu", "2i", 0.2715, 0.0904, 0.4555]], "relaxed_in": "r²SCAN", "before_relaxation": {"source": "a calculated one from the Alexandria database", "space_group": "P-1", "cell": {"a": 4.689, "b": 6.073, "c": 6.102, "alpha": 107.68, "beta": 97.57, "gamma": 104.75}, "sites": [["Pt", "2i", 0.1764, 0.7329, 0.6281], ["Pt", "2i", 0.3604, 0.4522, 0.2657], ["Pt", "2i", 0.4489, 0.8206, 0.0943], ["Cu", "1a", 0, 0, 0], ["Cu", "2i", 0.0903, 0.3589, 0.817], ["Cu", "2i", 0.2714, 0.09, 0.4558]]}}, "notes_on_the_results": {"notes": ["Another structure of this formula, one from Alexandria in space group P1, lies 7 meV per atom below the crystal. That structure has a formation energy of −0.130 eV per atom and 13.8 Å³ per atom, and is listed with 11 atoms in its primitive cell. On its own mesh of k-points, that structure's gap is zero in r²SCAN.", "No lower state came from starting with parallel or opposed spins."]}, "run_times": {"relaxation_and_ground_state": ["The learned potential PET-MAD, first guess at the structure, which DFT may not use (11 atoms): 16 s on 4 vCPUs (AMD EPYC).", "r²SCAN single point (11 atoms, 80 k-points, spin-polarised): 28 s on 4 vCPUs (Intel Xeon).", "r²SCAN single point, 11 runs (11 atoms): from 7 s (240 k-points, light settings) to 65 s (240 k-points, spin-polarised, light settings) on 16 vCPUs, summing to 5.0 min.", "r²SCAN relaxation, 2 runs (11 atoms): 22 s (288 k-points, 5 steps) and 29 s (616 k-points, 4 steps) on 16 vCPUs (Intel Xeon).", "r²SCAN single point with band energies (11 atoms, 336 k-points, bands at 804 k-points): 41 s on 16 vCPUs (Intel Xeon).", "r²SCAN single point with density of states (11 atoms, 140 k-points, 1,120-point k-mesh for the density of states): 30 s on 16 vCPUs (Intel Xeon).", "r²SCAN+SOC single point with density of states (11 atoms, 140 k-points, 1,120-point k-mesh for the density of states): 1.8 min on 16 vCPUs (AMD EPYC).", "Together these used 2.4 vCPU-hours."]}}